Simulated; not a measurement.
{"title": "Selective deposition: Ru(tmm)(CO)₃ [tricarbonyl(trimethylenemethane)ruthenium] on a layer of the inhibitor Et₂S [diethyl sulfide] on bare TiN(100)", "layer": {"each_molecule_binds_by": "Et₂S → C₂H₅S* + C₂H₅*", "molecules_in_the_full_cell": 4, "molecules_per_nm2": 2.2, "note": "The layer is taken as given here, whether or not it would form and last at a process's temperature."}, "notation": "A star marks what is bound to the surface, and an inhibitor's group is written as its formula in square brackets.", "series": [{"series": "Selective deposition: Ru(tmm)(CO)₃ [tricarbonyl(trimethylenemethane)ruthenium] on a layer of Et₂S [diethyl sulfide] on each surface", "what_changes": "the surface"}, {"series": "Selective deposition: each precursor on a layer of Et₂S [diethyl sulfide] on bare TiN(100)", "what_changes": "the precursor"}, {"series": "Selective deposition: Ru(tmm)(CO)₃ [tricarbonyl(trimethylenemethane)ruthenium] on a layer of each inhibitor on bare TiN(100)", "what_changes": "the inhibitor"}], "method": {"slab": "The slab was cut from the bulk crystal, with 4 atomic layers. The lowest 2 are held at the bulk's places. Its pattern was then repeated in a wider cell. Learned potentials proposed the layer's packing. For this record DFT relaxed all but the 80 held atoms of the slab's 220 (Ti₈₀C₁₆H₄₀N₈₀S₄), in a periodic cell of 13.36 by 13.36 Å at 90° (1.78 nm²) that is 27.5 Å high. Those atoms and that height are the full layer's.", "dft": "Plane-wave PAW DFT, with a cutoff of 540 eV (around which the plane waves fade out), a 2×2 mesh of k-points shifted from Γ by 0.5 and 0.5 of a step, Gaussian smearing of 0.2 eV and a dipole correction. Each gas is one molecule in a box, at the same cutoff. Structures were converged on r²SCAN+rVV10's own forces, to 0.05 eV/Å, or at worst 0.1, unless a doubt says otherwise, by our optimiser, in which a learned potential only chooses the next point. Each energy is then a single point with a search for lower electronic states, magnetic ones included. The values in optB88-vdW and rev-vdW-DF2 are such single points on r²SCAN+rVV10's structures, and not those methods' own minima or saddles.", "search": "The structures were proposed by the potential PET-MAD (PET-MAD-S 1.6, learned from r²SCAN without spin), with D3(BJ) added. For binding, the whole precursor was dropped on the layer from up to 24 starts, and the lowest were briefly annealed with the layer. A reaction's own start counts as bound too, unless the potential's way in to it has a hump that would hinder it. A lower start behind such a hump is noted, or listed as a reaction if it binds by over 1.8 eV. Each search's energies count from the lowest, in DFT, of a few forms of the layer alone, among them any lower one that it had itself made. These reactions were searched, unless a note says otherwise: the sort that is fastest on the clean face and up to two others, at the roomiest places that the layer leaves, and the likeliest of a few sorts of attack on the inhibitor. For each, the precursor was lowered into the layer from up to 24 starts, held with its bonds half made, and annealed. The lowest structures were climbed to saddles, or scanned along those bonds. Where the top was low, the precursor was also drawn back out by stages, to look for a higher point on its way in. DFT then converged the best path's top and its products, but didn't follow the path between them. A saddle has a negative curvature in DFT along the reacting bonds, and may have soft unstable motions besides. Where none was reached, the top is a structure that springs held, without the springs' energy, which can lie above or below the true saddle. Where the way in has a top too, the values are for the one whose free energy at 500 K is estimated to be higher, and each rate takes whichever is higher by its own method and temperature. Where DFT's top came out low enough for the way in to matter, that way was searched again, and its hump is given if DFT has it over 0.1 eV above the top. A second learned potential also annealed some of the best structures, and its structure is used where DFT found that clearly lower. Where that had lowered a saddle much, its products were also relaxed from there, and are given if they're clearly lower. A lower pose or path, or another reaction altogether, may exist.", "states": "All of these are r²SCAN+rVV10's, unless a key names another method. An atom's number is its place in the cell, and a bonded neighbour is any atom within about 1.3 times the sum of the covalent radii, which at a saddle can be a mere contact. Energies count from the surface before the step, with any arriving gas far away. The dipole is the whole cell's, and is positive where its positive end is on top. The room above a site is the mean distance to the inhibitors' nearest heavy atom from points 1.5, 3 and 4.5 Å above it, each counted up to 6 Å. Positions are those of the precursor and the atoms that hold it, with the vacuum along +z.", "rates": "Rates are by transition-state theory, from each named method's energies on r²SCAN+rVV10's structures, with a value for each temperature. The spread is the range of the methods' logarithms. rev-vdW-DF2 and optB88-vdW are close kin, so their agreement shows little. Gases are ideal, with their translation, rigid rotation, symmetry number and spin. Estimated vibrations come from a rule of ours, which turns a gas's rigid motions into soft vibrations and is fitted to calculated ones, so their prefactors are only typical ones. On 919 calculated states, most of them outside that fit, it misses the free energy's thermal part by 12% on average (about 13-fold in a rate at 280 °C), and by far more with bulky ligands, so it's shifted to match a like calculated state where there is one. For a bulky precursor that is bonded or reacting on an insulator's layer, that shift instead comes from fits of ours to how tightly its structure is held, made on about 4,000 calculated states. With each face left out in turn, they miss those states' thermal part by 5% on average (about threefold in a rate at 250 °C). They're less sure in the most crowded states, and at a top that is no saddle. On a conductor's layer the same fits are used, and are less sure, since they were made on insulators. They're corrected there by half of their mean miss on the clean face, for that precursor or else for others. Every site is taken to cover 0.2 nm², to match the calculated one, to ignore its neighbours and to trap each molecule that strikes it while it's empty. Desorption follows from that by detailed balance. “At once” marks a constant over kT/h, about 10¹³ s⁻¹, where this theory fails and no spread is given. A reaction's rate is how fast an unreacted site is converted for good, if that were its only reaction. A product can fall back until its by-product leaves, or until a further step uses it up, which is assumed to take a second. Only the time that a site spends unreacted is counted, so a rate can exceed that step's. The rate includes the wait for a molecule, so it can't exceed the collisions, and methods that all reach that limit may still differ on the barrier. Tunnelling, other conformers and a weakly bound molecule's free gliding are left out, so the spread isn't the whole error. These are single steps on an ideal face, and not rates of growth."}, "known_errors": ["A second check judged r²SCAN+rVV10's mean errors by pass marks that we fixed beforehand. Its measurements are mostly of small molecules, and its desorptions mostly of weakly bound ones, near 200 K. The 55 free-energy barriers to desorption from metals were 22% off, mostly too high, which passes, but is no better than guessing one value for all (rev-vdW-DF2 was 30% off, mostly too low, and misses). Without Au and Ag r²SCAN+rVV10's error is 32%, which would miss. The 31 on bare oxides and graphite were 18% off, which passes (rev-vdW-DF2 was 29% off, and misses). The 20 prefactors of desorption were 1.5 decades off, mostly too high, which only just passes, but is no better than guessing one value for all. The 16 free-energy barriers to a first reaction on metals were 26% off, mostly too low, which misses (rev-vdW-DF2 was 26% off, mostly too low, and misses). The 14 free-energy barriers to a layer's decomposition on metals were 51% off, mostly too high, which misses, and is no better than guessing one value for all (rev-vdW-DF2 was 50% off, and misses). The worst was four times too high, in a perfect layer that left its fragments no free site, and 3 more layers gave no value. The 10 chances that a precursor reacts at a collision were 4.2 decades off, too high in 8, which misses, and is no better than guessing one value for all (rev-vdW-DF2 was 4.0 decades off, too high in 8, and misses). About half of those references are our estimates from the dose that saturates a face, whereas the calculation is for its best site. The 12 chances that H₂ or CH₄ reacts at a collision with a metal were 1.6 decades off, too high in 12, which passes (rev-vdW-DF2 was 1.0 decades off, too high in 10, and passes). The 43 full layers' densities were 27% off, which misses. On metals the outcome was right for 42 of 43 molecules that react on heating, and 18 of 27 that leave whole, which misses. Another 5 of its slowest cases hadn't ended. No rate was checked for a precursor of Mo, Ru or Hf, on a native oxide, or for any precursor on a layer.", "The layer is one packing in a small periodic cell, on an ideal slab, and a missing molecule repeats in every cell. A real layer has a range of gaps, and boundaries and dirt, and can spread aside to make room. A co-reactant can also change it, as by hydrolysing a silane's remaining ligands. So these numbers don't say whether a real film grows. No barrier in a layer has been checked against a measurement.", "Forty cases on layers were searched again, from another seed and with twice the effort. In r²SCAN+rVV10, 76 bound states moved by 0.06 eV on average (5% of the binding), and three were lower by 0.2 to 0.9 eV. 126 reactions' tops moved by 0.15 eV (13% of their mean distance from the gas's level): 12 were lower by 0.2 to 1.3 eV, and 14 higher by 0.2 to 1.0. Both searches share their potentials and their rules for sites, and can miss the same path.", "Outside the rates, energies are electronic ones, extrapolated to no smearing, with no zero-point, thermal or entropy terms and no spin–orbit coupling. They hold for this slab and coverage, and the slab's size wasn't varied for this case.", "These are calculated steps on ideal slabs, and no forecast of whether or where a film grows, even where the methods agree. A rule that we built on such steps called 22 of 50 published cases of selective deposition rightly (44%), where always saying “no selectivity” gets 25."], "on_the_full_layer": {"the_layer_alone": {"room_above_the_roomiest_site_Å": 3.0, "work_function_eV": 3.95, "dipole_e_Å": -1.41}, "binding": {"value": {"quantity": "adsorption energy of the whole precursor, which is negative where it binds", "eV": {"r²SCAN+rVV10": -0.92, "optB88-vdW": -1.04, "rev-vdW-DF2": -0.78}, "agreement": "The slab's 3 methods with dispersion agree on the sign, and span 0.26 eV, or 28% of r²SCAN+rVV10's value."}, "held_by": "bonding of its O to the face's Ti", "shortest_distances_Å": {"its O to the face's Ti": 2.27}, "height_of_its_Ru_above_the_undisturbed_layer's_highest_heavy_atom_Å": 0.9, "bader_charge_of_the_bound_molecule_e": -0.05, "notes": ["rev-vdW-DF2's values are less sure, since the program warned of the bound precursor (density in vacuum)."]}, "reactions": [{"sort": "scission of its Ru–CO bond", "equation": "Ru(tmm)(CO)₃ → Ru(tmm)(CO)₂* + CO*"}, {"sort": "an attack at a lone pair of the inhibitor's S", "equation": "[C₂H₅S]* + Ru(tmm)(CO)₃ → [C₂H₅S]Ru(tmm)(CO)₂* + CO"}], "not_searched": ["The clean face's reaction Ru(tmm)(CO)₃ → C₇H₅O₃Ru* + H*, by C–H scission, with the H going to the face's N wasn't searched here.", "The clean face's reaction Ru(tmm)(CO)₃ → RuC₇H₆O₃*, with new covalent bonds wasn't searched here."], "rates": {"celsius": [150, 250, 350], "gas_pressure_Pa": 10, "log10_collisions_with_a_site_per_second": [4.2, 4.2, 4.1], "the_whole_molecule": {"vibrations": "estimated", "entropy_of_adsorption_J_per_mol_K_at_250_C_and_1_bar": -184, "desorption": {"log10_prefactor_per_second_at_250_C": 17.6, "arrhenius_activation_energy_eV_at_250_C": {"r²SCAN+rVV10": 0.84, "rev-vdW-DF2": 0.71, "optB88-vdW": 0.97}, "log10_rate_constant_per_second": {"r²SCAN+rVV10": [7.5, 9.5, 10.8], "rev-vdW-DF2": [9.1, 10.7, 11.8], "optB88-vdW": [6.0, 8.2, 9.7], "spread": [3.1, 2.5, 2.1]}}, "log10_share_of_sites_taken_if_it_did_not_react": {"r²SCAN+rVV10": [-3.3, -5.3, -6.6], "rev-vdW-DF2": [-4.9, -6.6, -7.7], "optB88-vdW": [-1.8, -4.1, -5.6], "spread": [3.1, 2.5, 2.1]}}, "reactions": [{"equation": "Ru(tmm)(CO)₃ → Ru(tmm)(CO)₂* + CO*"}, {"equation": "[C₂H₅S]* + Ru(tmm)(CO)₃ → [C₂H₅S]Ru(tmm)(CO)₂* + CO, where the inhibitor's group is in square brackets", "vibrations": "estimated", "over_its_transition_state_from_the_bound_molecule": {"log10_prefactor_per_second_at_250_C": 11.6, "arrhenius_activation_energy_eV_at_250_C": {"r²SCAN+rVV10": 1.77, "rev-vdW-DF2": 1.79, "optB88-vdW": 1.7}, "log10_rate_constant_per_second": {"r²SCAN+rVV10": [-9.5, -5.5, -2.7], "rev-vdW-DF2": [-9.7, -5.7, -2.9], "optB88-vdW": [-8.6, -4.8, -2.2], "spread": [1.1, 0.9, 0.7]}}, "log10_reverse_rate_constant_per_second": {"r²SCAN+rVV10": [0.2, 2.6, 4.2], "rev-vdW-DF2": [0.6, 2.9, 4.5], "optB88-vdW": [1.4, 3.5, 5.0], "spread": [1.2, 0.9, 0.8]}, "log10_chance_that_a_colliding_molecule_reacts_before_it_leaves": {"r²SCAN+rVV10": [-17.0, -14.9, -13.5], "rev-vdW-DF2": [-18.8, -16.4, -14.7], "optB88-vdW": [-14.6, -13.0, -11.9], "spread": [4.2, 3.4, 2.8]}, "log10_rate_per_site_per_second_if_it_were_the_only_reaction": {"r²SCAN+rVV10": [-12.8, -10.8, -9.4], "rev-vdW-DF2": [-14.6, -12.2, -10.6], "optB88-vdW": [-10.4, -8.9, -7.7], "spread": [4.2, 3.3, 2.9]}}]}}, "run_times": ["annealing of the layer with the learned potential PET-MAD and D3(BJ), 2 runs (205 to 220 atoms): 971 to 1,581 s each on 16 vCPUs (AMD EPYC, Intel Xeon).", "search for the precursor's poses on the layer with the learned potential PET-MAD and D3(BJ), 2 runs (222 to 237 atoms): 903 to 1,355 s each on 16 vCPUs (AMD EPYC, Intel Xeon).", "search for the precursor's reaction in the layer with the learned potential PET-MAD and D3(BJ), 4 runs (222 to 237 atoms): 4,546 to 5,401 s each on 16 vCPUs (AMD EPYC).", "r²SCAN+rVV10 relaxation of a molecule in the DFT code, with the learned potential PET-MAD choosing the steps, 2 runs (2 to 17 atoms): 14 to 42 s each on 8 vCPUs (AMD EPYC).", "r²SCAN+rVV10 single point of a molecule in the DFT code, with a search for lower electronic states, 2 runs (2 to 17 atoms): 18 to 45 s each on 8 vCPUs (AMD EPYC).", "r²SCAN+rVV10 relaxation, with the learned potential PET-MAD choosing the steps, 23 runs (205 to 237 atoms): 111 to 1,867 s each on 16 vCPUs (AMD EPYC, Intel Xeon).", "anneals by molecular dynamics, and relaxations with a learned potential, and not DFT, 8 runs (222 to 237 atoms): 63 to 205 s each on one shared H100.", "a run of the DFT code that needed more memory, 4 runs (220 to 237 atoms): 3,587 to 4,471 s each on 16 vCPUs (Intel Xeon).", "r²SCAN+rVV10 single point, with a search for lower electronic states, 4 runs (220 to 237 atoms): 786 to 2,667 s each on 32 vCPUs (AMD EPYC, Intel Xeon).", "r²SCAN+rVV10 single point, with a search for lower electronic states, 12 runs (205 to 237 atoms): 906 to 4,730 s each on 16 vCPUs (AMD EPYC, Intel Xeon).", "r²SCAN+rVV10 search for a saddle in the DFT code, with the learned potential PET-MAD choosing the steps, 8 runs (222 to 237 atoms): 2,456 to 12,594 s each on 16 vCPUs (AMD EPYC, Intel Xeon).", "rev-vdW-DF2 single point, with a search for lower electronic states, 16 runs (205 to 237 atoms): 363 to 1,469 s each on 16 vCPUs (AMD EPYC, Intel Xeon).", "optB88-vdW single point, with a search for lower electronic states, 16 runs (205 to 237 atoms): 666 to 2,450 s each on 16 vCPUs (AMD EPYC, Intel Xeon).", "rev-vdW-DF2 single point of a molecule in the DFT code, with a search for lower electronic states, 2 runs (2 to 17 atoms): 12 to 36 s each on 8 vCPUs (AMD EPYC).", "optB88-vdW single point of a molecule in the DFT code, with a search for lower electronic states, 2 runs (2 to 17 atoms): 10 to 38 s each on 8 vCPUs (AMD EPYC).", "r²SCAN+rVV10 held relaxation, with the learned potential PET-MAD choosing the steps (222 atoms): 1,485 s on 16 vCPUs (AMD EPYC).", "search for the precursor's way in between the inhibitors with the learned potential PET-MAD and D3(BJ), 2 runs (237 atoms): 891 to 2,015 s each on 16 vCPUs (Intel Xeon)."]}